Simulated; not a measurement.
{"formula": "Ba4CaCl10", "space_group": "R-3m", "property": "orbital make-up of the electronic states", "method": {"name": "r²SCAN+rVV10, with Löwdin's projections of the states", "program": "our DFT code", "known_error": "In our tests on 61 crystals, our DFT code and VASP agreed within 0.05 eV on a centre and 1 point on a share nine times in ten, but another choice of orbitals often changes a share by 10 to 60% of itself, and typically moves a centre by 0.1 eV, or by 0.3 for an early metal's d and 0.7 for a metal's p."}, "notes": ["Our DFT code projects the states on free atoms' orbitals, made orthogonal by Löwdin's method, and our own script averages over energy, so counts and shares are approximate.", "A shell's centre is the mean energy of the middle 80% of its filled states, over all its element's atoms, and its marks are the means around their 10% and 90% points. Its count includes its share of the bonds, so a formally empty shell has one too.", "Energies are from the valence-band top, and states are counted down to −17 eV. A shell may have gaps between its marks, so its centre is a mean and needn't be a level. Weight in a distant band can pull a mark far out, and the centre too.", "The shares of the highest filled and the lowest empty state are means over any states that are degenerate with them. Those within 0.3 eV can differ, since a flatter band nearby can outweigh that state.", "The rest of the states lies in shells that aren't named, such as most elements' outer s, or in no orbital, as between the atoms. Most metals' empty p shells aren't projected on, so their neighbours' counts and shares take in part of that weight.", "The empty d shells of Ba and Ca are projected on for the shares, and not for the counts.", "The d shells of Ba and Ca are wide enough to take in part of the neighbours' states, so their weight in the filled states can be too high.", "These states are calculated without spin–orbit coupling, which would split Ba 5p.", "The remaining notes are on the crystal's structure and ground state.", "The gap of a halide in r²SCAN+rVV10 is typically 25 to 35% too narrow, by our tests."], "structure": {"cell": {"a": 5.091, "c": 61.627}, "sites": [["Ba", "6c", 0, 0, 0.2013], ["Ba", "6c", 0, 0, 0.396], ["Ca", "3a", 0, 0, 0], ["Cl", "6c", 0, 0, 0.045], ["Cl", "6c", 0, 0, 0.1498], ["Cl", "6c", 0, 0, 0.2529], ["Cl", "6c", 0, 0, 0.3456], ["Cl", "6c", 0, 0, 0.4477]], "relaxed_in": "r²SCAN+rVV10", "starting_structure": "a calculated one, made by putting other elements into a structure from the Materials Project or the Crystallography Open Database and relaxing it with the learned potential PET-OMat"}, "values": {"filled_shells": {"Ba 5p": {"electrons_per_atom": 6.0, "centre_eV": -10.64, "lower_mark_eV": -11.0, "upper_mark_eV": -10.4}, "Cl 3p": {"electrons_per_atom": 5.8, "centre_eV": -1.41, "lower_mark_eV": -2.2, "upper_mark_eV": -0.5}}, "shares_within_0.3_eV_of_the_valence_band_top_percent": {"Cl 3p": 95, "Ca 3d": 2, "Ba 5d": 1, "the rest": 1}, "shares_within_0.3_eV_of_the_conduction_band_bottom_percent": {"Ba 5d": 75, "Cl 3p": 8, "Ca 3d": 4, "the rest": 13}, "shares_of_the_highest_filled_state_percent": {"Cl 3p": 97, "Ba 5d": 2, "the rest": 1}, "shares_of_the_lowest_empty_state_percent": {"Ba 5d": 74, "Cl 3p": 8, "Ca 3d": 5, "the rest": 13}}, "ground_state": {"method": "r²SCAN+rVV10", "program": "our DFT code", "energy_above_hull_meV_per_atom": 33, "magnetic_order": "none"}, "notes_on_the_results": {"notes": ["The highest energy at which Ba 5p holds most of the states is −10.22 eV, and the next band begins 7.50 eV above that."]}, "run_times": {"this_property": ["Our DFT code, r²SCAN+rVV10 single point with density of states, 2 runs (15 atoms, 6×6×6 k-mesh, 13×13×13 k-mesh for the density of states): 98 s to 1.8 min each on 16 vCPUs (Intel Xeon).", "Of these, the runs added for the analysis of the shells (methods run: r²SCAN+rVV10) used 26 vCPU-minutes.", "Of these, the runs added for the analysis of the band edges (methods run: r²SCAN+rVV10) used 29 vCPU-minutes.", "A calculation may also rest on runs that weren't added for it."]}}